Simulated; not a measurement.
{"formula": "ScTi2InN", "space_group": "P4/mmm", "property": "magnetic moments under pressure", "method": {"name": "r²SCAN, from cells of slightly less and more volume with the shape and atoms relaxed, at 0 K", "program": "dft", "known_error": "In our tests of r²SCAN on three strongly magnetic metals, the net moment's fall with pressure was within 12% of the measured one in two of them, but three times too small in YFe₂, and in 29 crystals whose d ln m/d ln V was 1 or more, another meta-GGA found no magnetic order in half, and typically differed by a factor of two in the rest."}, "notes": ["The remaining notes are on the crystal's structure and ground state.", "r²SCAN can give a metal moments that are too large, or that the real one lacks, and can choose the wrong order."], "structure": {"cell": {"a": 4.184, "c": 4.487}, "sites": [["Sc", "1a", 0, 0, 0], ["Ti", "2e", 0, 0.5, 0.5], ["In", "1c", 0.5, 0.5, 0], ["N", "1b", 0, 0, 0.5]], "relaxed_in": "r²SCAN", "starting_structure": "a calculated one from the Alexandria database"}, "values": {"log_moment_slope_with_log_volume": 2.46, "hydrostatic_bulk_modulus_GPa": 135}, "ground_state": {"method": "r²SCAN", "program": "dft", "energy_above_hull_meV_per_atom": 43, "magnetic_order": "antiferromagnetic"}, "notes_on_the_results": {"notes": ["With 2% less and more volume (steps of 0.02 in ln V), and the shape and atoms relaxed, in the same magnetic order, the pressure changes by +2.81 and −2.57 GPa, which is a bulk modulus of 135 GPa. Each 1% of volume changes a by 0.30% and c by 0.40%.", "The integral of the spin density's size, which is 0.34 μB per atom, changes by −4.84% when squeezed and by +5.01% when stretched, so d ln m/d ln V is 2.46."]}, "run_times": {"this_property": ["r²SCAN relaxation in a fixed cell, 5 runs (20 atoms, 300 k-points, spin-polarised): from 41 s (1 step) to 69 s (2 steps) on 16 vCPUs (Intel Xeon), summing to 4.3 min."]}}